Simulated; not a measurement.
{"formula": "Y2ScInS6", "space_group": "R3", "property": "point defect", "of": {"defect": "N on S's site", "site": ["S", "9b", 0.0427, 0.684, 0.2684]}, "method": {"name": "r²SCAN supercell at one k-point, searched from several starting structures in PBEsol, corrected for its size, and set against HSE06's band edges", "program": "VASP 6.6.1, with our DFT code for the band edges and the permittivity, and pydefect 0.10.1 for the correction", "known_error": "Twenty-four acceptors' levels were 0.26 eV from measured ones on average, and mostly too deep; formation energies were 0.5 eV off for Schottky and Frenkel pairs, nearly all in halides, and a like calculation of neutral oxygen vacancies was 0.8 eV off."}, "notes": ["The remaining notes are on the crystal's structure and ground state.", "The gap in r²SCAN is typically 20 to 30% too narrow, by our tests."], "caution": "Some of these results are doubtful; see the notes after them.", "structure": {"cell": {"a": 6.731, "c": 17.961}, "sites": [["Y", "3a", 0, 0, 0], ["Y", "3a", 0, 0, 0.4954], ["Sc", "3a", 0, 0, 0.6978], ["In", "3a", 0, 0, 0.2024], ["S", "9b", 0.0415, 0.348, 0.7683], ["S", "9b", 0.0427, 0.684, 0.2684]], "relaxed_in": "r²SCAN", "starting_structure": "a calculated one from the Alexandria database"}, "values": {"host_band_gap_eV": 2.65, "stable_charges": [3, 1, -1], "further_charges_may_be_stable": true, "transition_levels": [{"charges": "+3/+1", "above_valence_band_eV": 0.58, "below_conduction_band_eV": 2.07}, {"charges": "+1/-1", "above_valence_band_eV": 1.02, "below_conduction_band_eV": 1.63}], "formation_energy_with_fermi_level_at_valence_band_top_eV": {"+3": 0.5, "+1": 1.65, "-1": 3.69}, "formation_energy_with_fermi_level_in_mid_gap_eV": 2.36, "growth_for_these_energies": {"favours_the_defect": "most", "chemical_potentials_from_elements_at_0_K_eV": {"N": -1.03, "S": -1.03}, "in_equilibrium_with": ["the phases into which the crystal would decompose, in its place", "N₂ gas at 1000 K and 1 bar", "solid In₂S₃ from the Materials Project", "solid InS from the Materials Project"]}}, "ground_state": {"method": "r²SCAN", "program": "our DFT code", "energy_above_hull_meV_per_atom": 52, "magnetic_order": "none"}, "notes_on_the_results": {"notes": ["Charges from +3 to −1 were calculated, in a supercell of 50 atoms whose images lie 9.8 Å apart. There, at one mean-value k-point, away from Γ, VASP relaxed 18 defect structures with PBEsol, and then, with r²SCAN, the best at each charge that the defect held. A relaxation stops, often at its first step in the second functional, once it is predicted to gain under 4 meV more in the first or 8 meV in the second, and that gain is counted. One that runs out of steps may have up to 50 meV left. The size correction (after Kumagai and Oba) uses a static permittivity of 18 to 20 by axis. Of two sites it is on the one that is lowest at a charge of −1, by 0.03 eV in PBEsol. Its other charges were started only there, and on another site its levels may differ.", "Aligned by the mean electrostatic potential, HSE06's valence-band top lies 0.36 eV below r²SCAN's, and its conduction-band bottom 0.22 eV above r²SCAN's, whose gap is 2.06 eV with the supercell's settings. Unless it is said below, a deep level stays put while those edges move, so its depth changes by that edge's shift.", "The level (+3/+1) is where those two charges cross, but the charge +2 may be stable between them, since its electron might trap itself in so polar a crystal, and no distortion that would trap it was calculated. The charge of +1 may not be stable at all, since the state at a charge of +2 may lie lower. The level (+1/−1) takes more than one electron at once (negative U), and there the charge 0 lies 0.60 eV higher with its hole self-trapped (and its self-interaction taken out).", "At a charge of −1, it has 1 Sc at 2.14 Å, 1 In at 2.21 Å and 2 Y at 2.30 to 2.36 Å, where S had 1 In at 2.57 Å, 1 Sc at 2.65 Å and 2 Y at 2.71 to 2.78 Å, and lies 0.3 Å off the site. At a charge of +1, it has 1 S at 1.77 Å, 1 Sc at 2.14 Å and 2 Y at 2.33 to 2.41 Å, where S had 1 In at 2.57 Å, 1 Sc at 2.65 Å and 2 Y at 2.71 to 2.78 Å (of which 1 In is now 4.44 Å away), and lies 1.4 Å off the site. At a charge of +3, it has 2 S at 1.77 to 1.81 Å, 1 Sc at 2.17 Å and 1 Y at 2.45 Å, where S had 1 In at 2.57 Å, 1 Sc at 2.65 Å and 2 Y at 2.71 to 2.78 Å (of which 1 Y is now 3.54 Å away and 1 In is now 5.13 Å away), and lies 2.1 Å off the site.", "These energies put the crystal 52 meV per atom above its competing phases of other formulas, so it is taken as level with them, which narrows the chemical potentials' range or fixes them.", "These further numbers aren't settled. A state at a charge of +2 isn't counted, since this method can't put a further, loosely held hole on the same footing as the trapped first one. If it is counted, then by r²SCAN's own states, at +3, +2, +1, 0 and −1, without the trapped one, the metastable (+3/+2) lies 0.75 eV above the valence-band top. The distortion that traps the hole costs 1.01 eV, so that its light would peak at 1.22 eV.", "With the Fermi level at the valence-band top, the formation energy is 3.27 eV at a charge of 0. By these runs that charge is never stable.", "N₂ is taken as no richer than at 1000 K and 1 bar, and all else is at 0 K. No growth is in equilibrium with so unstable a crystal. Its own atoms' chemical potentials are on average 0.05 eV higher than those that are used, and one element's may be many times that, which would shift the formation energies, but not the levels.", "At a charge of +3 it has moved so far that it is really an interstitial beside a vacancy. Only the nearest neighbours are listed, so longer bonds may be left out. HSE06 often makes so wide a gap too narrow, by a few tenths of an eV or, in the widest, by over 2 eV, so levels may lie further from one edge or both than is given, and one just inside the true gap may be missed. The edges' error also passes into the formation energies of charged states, and of those with a shallow or localised carrier."]}, "run_times": {"this_property": ["Our DFT code, r²SCAN single point (10 atoms, 50 k-points): 8 s on 4 vCPUs (Intel Xeon).", "Our DFT code, HSE06 single point with band energies (10 atoms, 50 k-points, bands at 2 k-points): 43 s on 16 vCPUs (AMD EPYC).", "Our DFT code, r²SCAN single point with band energies (10 atoms, 98 k-points, bands at 4 k-points): 13 s on 4 vCPUs (Intel Xeon).", "Our DFT code, r²SCAN DFPT Γ-point phonons, permittivity and Born charges with their ground state (10 atoms, 4×4×4 k-mesh, further k-points of its own for the field's response): 39 s on 16 vCPUs (Intel Xeon).", "pydefect, finite-size charge corrections, 28 runs: 2 to 5 s each on 4 vCPUs (AMD EPYC), summing to 76 s.", "Its runs, timed or not, include those on the perfect crystal, and any on an element, but not those behind its hull of competing phases."]}}